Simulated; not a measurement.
{"formula": "Fe4Pd15Cu", "space_group": "P4/mmm", "property": "relaxed structure and formation energy", "method": {"name": "r²SCAN", "program": "dft", "known_error": "On magnetic metals in our tests, it missed measured formation enthalpies by 0.08 eV per atom and volumes by 2% on average. Its competing phases and elements may have used any of our builds. Put on one zero, their energies agreed within 0.13 meV per atom in nine of ten, but about one magnetic run in fifty ended in another state."}, "notes": ["A learned potential took the relaxation's first steps, and DFT finished it. No distortion of lower symmetry was looked for, except any that an order of spins or orbitals brings, so the crystal may be unstable against one.", "The hull is built from a list of measured and predicted phases of these elements, in the same method. Most of those were relaxed by a learned potential and then loosely by DFT, which in a few left the potential's cell as it was.", "In our tests the cohesive energies of 22 transition metals missed by 0.4 eV per atom on average, and a compound carries its elements' errors in proportion.", "The states at the Fermi level are averaged over about 0.1 eV.", "A label such as Fe1 counts that element's sites, in the structure's order.", "The formation energy is relative to ferromagnetic bcc Fe, fcc Pd (ferromagnetic in r²SCAN, unlike the real metal; the moments lower that metal by about 10 meV per Pd atom) and fcc Cu.", "Our list of phases has no other structure of this formula, so none was compared.", "r²SCAN puts the magnetic metals Cr, Fe and Co too low in energy beside many of their compounds, so one that has been made can seem unstable, most of all where that element is among its competing phases. In our tests, the formation energies of CoSb, Co₂P, Zr₂Co, HfCo₂, FeGe, FeSi and Cr₃Si lay about 0.1 to 0.2 eV per atom above measured ones, but those of Pt's alloys with Cr or Fe (CrPt₃, FePt, FePt₃ and Fe₃Pt) lay about as far below.", "r²SCAN can give a metal moments that are too large, or that the real one lacks, and can choose the wrong order."], "values": {"formation_energy_eV_per_atom": -0.138, "energy_above_hull_meV_per_atom": 18, "cohesive_energy_eV_per_atom": 4.34, "band_gap_eV": 0.0, "states_at_fermi_level_per_eV_per_atom": 0.63, "unenhanced_sommerfeld_coefficient_mJ_per_K2_per_mol_of_atoms": 1.48, "density_g_per_cm3": 10.91, "volume_Å3_per_atom": 14.34, "magnetic_order": "ferromagnetic", "kind_of_order_is_decided_in_this_method": true, "net_moment_μB_per_formula_unit": 18.54, "dimensions_of_bonding": 3, "is_polar": false, "nearest_neighbours_Å": {"Fe–Pd": 2.67, "Pd–Pd": 2.72, "Pd–Cu": 2.73}, "neighbours": {"Fe1 and Fe2": "12 Pd at 2.67 to 2.77 Å [cuboctahedron]", "Pd1": "4 Cu at 2.73 Å and 8 Pd at 2.74 Å [cuboctahedron]", "Pd2, Pd3, Pd4 and Pd6": "8 Pd at 2.72 to 2.73 Å and 4 Fe at 2.72 to 2.77 Å [cuboctahedron]", "Pd5": "2 Fe at 2.67 Å, 8 Pd (2 at 2.72, 4 at 2.73 and 2 at 2.74 Å) and 2 Cu at 2.74 Å [cuboctahedron]", "Cu": "12 Pd (4 at 2.73 and 8 at 2.74 Å) [cuboctahedron]"}, "shortest_distances_of_other_pairs_Å": {"Fe–Cu": 3.79, "Fe–Fe": 3.86, "Cu–Cu": 3.86}, "lowest_mixture_of_other_formulas": [{"formula": "Fe2Pd7", "space_group": "Fmmm", "share_of_atoms": 0.75, "formation_energy_eV_per_atom": -0.157, "structure_is_by_analogy": true}, {"formula": "FePd6Cu2", "space_group": "Fmmm", "share_of_atoms": 0.15, "formation_energy_eV_per_atom": -0.145, "structure_is_by_analogy": true}, {"formula": "FePd4Cu", "space_group": "Cmmm", "share_of_atoms": 0.1, "formation_energy_eV_per_atom": -0.16, "structure_is_by_analogy": true}], "energy_above_that_mixture_meV_per_atom": 18}, "structure": {"cell": {"a": 3.858, "c": 19.266}, "sites": [["Fe", "2g", 0, 0, 0.1969], ["Fe", "2g", 0, 0, 0.3996], ["Pd", "1c", 0.5, 0.5, 0], ["Pd", "2e", 0, 0.5, 0.5], ["Pd", "2h", 0.5, 0.5, 0.2003], ["Pd", "2h", 0.5, 0.5, 0.3999], ["Pd", "4i", 0, 0.5, 0.1008], ["Pd", "4i", 0, 0.5, 0.2999], ["Cu", "1a", 0, 0, 0]], "relaxed_in": "r²SCAN", "before_relaxation": {"source": "a calculated one from the Alexandria database", "space_group": "P4/mmm", "cell": {"a": 3.906, "c": 19.368}, "sites": [["Fe", "2g", 0, 0, 0.1979], ["Fe", "2g", 0, 0, 0.3992], ["Pd", "1c", 0.5, 0.5, 0], ["Pd", "2e", 0, 0.5, 0.5], ["Pd", "2h", 0.5, 0.5, 0.2005], ["Pd", "2h", 0.5, 0.5, 0.3999], ["Pd", "4i", 0, 0.5, 0.1009], ["Pd", "4i", 0, 0.5, 0.3001], ["Cu", "1a", 0, 0, 0]]}}, "run_times": {"relaxation_and_ground_state": ["The learned potential PET-OMat, first guess at the structure, which DFT may not use (20 atoms): 8 s on 4 vCPUs (AMD EPYC).", "r²SCAN single point, 2 runs (20 atoms): 23 s (162 k-points, light settings) and 30 s (36 k-points, spin-polarised) on 4 vCPUs (Intel Xeon).", "r²SCAN single point, 34 runs (spin-polarised): from 16 s (20 atoms, 162 k-points, light settings) to 6.9 min (80 atoms, 64 k-points, light settings) on 16 vCPUs, summing to 38 min.", "r²SCAN relaxation, 2 runs (spin-polarised): 30 s (20 atoms, 128 k-points, 5 steps) and 2.6 min (40 atoms, 392 k-points, 4 steps) on 16 vCPUs.", "r²SCAN single point with band energies (20 atoms, 784 k-points, bands at 111 k-points, spin-polarised): 2.0 min on 16 vCPUs (Intel Xeon).", "Together these used 11 vCPU-hours."]}}